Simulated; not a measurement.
{"material": "Ca", "structure_type": "space group Fm-3m", "space_group": "Fm-3m (225)", "method": "Plane-wave PAW DFT, on a perfect, fully ordered crystal. r²SCAN, PBEsol and RPBE each relaxed it at 0 K within its space group, and searched its primitive cell for a lower electronic or magnetic state. Each keeps its own lattice. The main method is r²SCAN, whose lattice and moments any further method takes, with no such search. Spin–orbit coupling is left out unless it's named. Each film or square line is a flawless single crystal at 295 K, with the bulk's bands, and with walls that are assumed to scatter every electron diffusely. Grain boundaries, liners, surface states and confinement are left out, so the narrowest widths only show that model's limit. It's solved in the relaxation-time approximation, in which each state takes the transport time of the nearest patch of the Fermi surface in the bulk's full Boltzmann solution for scattering by phonons. A mean is over 192 evenly spread orientations, as for long grains in series.", "lab_check": "This model passed its lab check on elemental metals' films. With diffuse faces the main method differed from 16 measured rises in resistivity of thin single-crystal films, of 6 elemental metals and nearly all from one laboratory, by 39% on average (12 too low), where our limit for passing is 50%, and gave about half of the one magnet's. It differed from 12 less certain values by a factor of 1.5 on average. An earlier study of this model missed a stricter limit on more films. Lines are unchecked. No compound has a firm check.", "conventional_cell_by_method": {"r²SCAN": {"a_A": 5.567}, "PBEsol": {"a_A": 5.4549}, "RPBE": {"a_A": 5.6213}}, "primitive_cell_in_r²SCAN": {"vectors_A": [[0.0, 2.7835, 2.7835], [2.7835, 0.0, 2.7835], [2.7835, 2.7835, 0.0]], "fractional_sites": [["Ca", 0.0, 0.0, 0.0]]}, "doubts": ["Some of these results are doubtful; see the notes after them."], "largest_difference_from_a_fuller_solution_on_the_Cartesian_axes_at_5_to_20_nm_percent": {"r²SCAN": 1.9, "PBEsol": 0.7, "RPBE": 1.6}, "widths_nm": [2, 3, 4, 5, 7, 10, 15, 20, 30, 50], "mean_resistivity_uohm_cm": {"r²SCAN": {"bulk": 6.03, "film": [30.5, 23.4, 19.6, 17.2, 14.3, 12.0, 10.1, 9.11, 8.06, 7.21], "line": [65.8, 46.3, 36.5, 30.5, 23.6, 18.4, 14.3, 12.2, 10.1, 8.36]}, "PBEsol": {"bulk": 9.96, "film": [36.6, 28.7, 24.5, 21.8, 18.7, 16.1, 14.1, 13.0, 12.0, 11.1], "line": [70.5, 50.7, 40.7, 34.6, 27.6, 22.3, 18.1, 16.0, 13.9, 12.2]}, "RPBE": {"bulk": 6.57, "film": [31.1, 23.9, 20.1, 17.7, 14.8, 12.5, 10.6, 9.58, 8.55, 7.71], "line": [65.7, 46.3, 36.6, 30.7, 23.9, 18.7, 14.6, 12.6, 10.5, 8.83]}}, "least_and_most_of_the_orientations_tried_in_r²SCAN_uohm_cm": {"film": {"5 nm": [14.5, 21.0], "10 nm": [10.5, 14.0], "20 nm": [8.3, 10.1]}, "line": {"5 nm": [25.8, 39.3], "10 nm": [16.2, 22.4], "20 nm": [11.2, 13.9]}}, "by_top_face_in_r²SCAN_uohm_cm": {"(001), with the current along [110]": {"film": {"5 nm": 20.8, "10 nm": 14.0, "20 nm": 10.1}, "line": {"5 nm": 30.6, "10 nm": 18.4, "20 nm": 12.1}}, "(001), with the current at right angles to [110]": {"film": {"5 nm": 20.8, "10 nm": 14.0, "20 nm": 10.1}, "line": {"5 nm": 30.6, "10 nm": 18.4, "20 nm": 12.1}}, "(110), with the current along [1-10]": {"film": {"5 nm": 14.5, "10 nm": 10.5, "20 nm": 8.3}, "line": {"5 nm": 30.6, "10 nm": 18.4, "20 nm": 12.1}}, "(110), with the current at right angles to [1-10]": {"film": {"5 nm": 18.7, "10 nm": 12.9, "20 nm": 9.61}, "line": {"5 nm": 39.3, "10 nm": 22.4, "20 nm": 13.9}}, "(111), with the current along [10-1]": {"film": {"5 nm": 16.2, "10 nm": 11.4, "20 nm": 8.77}, "line": {"5 nm": 30.7, "10 nm": 18.4, "20 nm": 12.1}}, "(111), with the current at right angles to [10-1]": {"film": {"5 nm": 16.2, "10 nm": 11.4, "20 nm": 8.77}, "line": {"5 nm": 28.6, "10 nm": 17.6, "20 nm": 11.8}}}, "mean_resistivity_of_a_10_nm_line": {"range_across_methods_as_percent_of_their_mean": 19.0, "over_copper's_in_the_same_functional": {"r²SCAN": 2.27, "PBEsol": 2.77, "RPBE": 2.16}}, "mean_resistivity_of_a_5_nm_line": {"range_across_methods_as_percent_of_their_mean": 13.0, "over_copper's_in_the_same_functional": {"r²SCAN": 2.1, "PBEsol": 2.41, "RPBE": 1.99}}, "notes_on_the_results": {"doubts": ["In r²SCAN the search found a spin-polarised state 18 meV an atom lower, with next to no net moment on any atom. It wasn't taken, so the values are those of the state without spin. r²SCAN tends to overstate metals' magnetism, so the real crystal may have no such state."]}, "run_times": ["r²SCAN relaxation of the crystal, with a search for lower electronic states, in the DFT code (1 atoms): 40 s on 32 vCPUs (Intel Xeon).", "PBEsol relaxation of the crystal, with a search for lower electronic states, in the DFT code (1 atoms): 14 s on 32 vCPUs (AMD EPYC).", "RPBE relaxation of the crystal, with a search for lower electronic states, in the DFT code (1 atoms): 12 s on 32 vCPUs (Intel Xeon).", "r²SCAN phonons and phonon-limited resistivity, in the DFT code (1 atoms): 29 s on one H100.", "PBEsol phonons and phonon-limited resistivity, in the DFT code (1 atoms): 143 s on 32 vCPUs (Intel Xeon).", "RPBE phonons and phonon-limited resistivity, in the DFT code (1 atoms): 100 s on 32 vCPUs (Intel Xeon)."]}